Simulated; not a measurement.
{"formula": "CaLa2MgO", "space_group": "P4/mmm", "property": "relaxed structure and formation energy", "method": {"name": "r²SCAN+rVV10", "program": "dft"}, "notes": ["A learned potential took the relaxation's first steps, and DFT finished it. No distortion of lower symmetry was looked for, except any that an order of spins or orbitals brings, so the crystal may be unstable against one.", "The hull is built from a list of measured and predicted phases of these elements, in the same method. Most of those were relaxed by a learned potential and then loosely by DFT, which in a few left the potential's cell as it was.", "The states at the Fermi level are averaged over about 0.1 eV.", "Our list of phases has no other structure of this formula, so none was compared."], "structure": {"cell": {"a": 5.141, "c": 4.88}, "sites": [["Ca", "1a", 0, 0, 0], ["La", "2e", 0, 0.5, 0.5], ["Mg", "1c", 0.5, 0.5, 0], ["O", "1b", 0, 0, 0.5]], "relaxed_in": "r²SCAN+rVV10", "before_relaxation": {"source": "a calculated one from the Alexandria database", "space_group": "P4/mmm", "cell": {"a": 5.164, "c": 4.907}, "sites": [["Ca", "1a", 0, 0, 0], ["La", "2e", 0, 0.5, 0.5], ["Mg", "1c", 0.5, 0.5, 0], ["O", "1b", 0, 0, 0.5]]}}, "values": {"formation_energy_eV_per_atom": -1.279, "energy_above_hull_meV_per_atom": 82, "cohesive_energy_eV_per_atom": 4.35, "band_gap_eV": 0.0, "states_at_fermi_level_per_eV_per_atom": 0.78, "unenhanced_sommerfeld_coefficient_mJ_per_K2_per_mol_of_atoms": 1.83, "density_g_per_cm3": 4.61, "volume_Å3_per_atom": 25.8, "magnetic_order": "none", "dimensions_of_bonding": 3, "is_polar": false, "nearest_neighbours_Å": {"Ca–O": 2.44, "La–O": 2.57, "La–Mg": 3.54}, "neighbours": {"Ca": "2 O at 2.44 Å (180° apart), 8 La at 3.54 Å and 4 Mg at 3.64 Å", "La": "2 O at 2.57 Å (180° apart), 4 Ca at 3.54 Å, 4 Mg at 3.54 Å and 4 La at 3.64 Å", "Mg": "8 La at 3.54 Å and 4 Ca at 3.64 Å [cuboctahedron]", "O": "2 Ca at 2.44 Å and 4 La at 2.57 Å [OCa₂La₄ octahedron]"}, "lowest_mixture_of_other_formulas": [{"formula": "La4Mg", "space_group": "I4/mmm", "share_of_atoms": 0.429, "formation_energy_eV_per_atom": -0.056, "structure_is_from": "the Materials Project"}, {"formula": "CaO", "space_group": "Fm-3m", "share_of_atoms": 0.4, "formation_energy_eV_per_atom": -3.28, "structure_is_from": "the Materials Project"}, {"formula": "LaMg2", "space_group": "Fd-3m", "share_of_atoms": 0.171, "formation_energy_eV_per_atom": -0.142, "structure_is_from": "the Materials Project"}], "energy_above_that_mixture_meV_per_atom": 82}, "notes_on_the_results": {"notes": ["The formation energy is relative to fcc Ca, double hcp La, hcp Mg and O₂ molecules.", "No lower state came from starting with parallel or opposed spins. The first, coarse run had moments, which died in the relaxation."], "on_the_method": {"known_error": "On compounds with a large volume per atom in our tests, it missed measured formation enthalpies by 0.06 eV per atom and volumes by 1.7% on average. Its competing phases and elements may have used any of our builds. Put on one zero, their energies agreed within 0.13 meV per atom in nine of ten, but about one magnetic run in fifty ended in another state."}}, "run_times": {"relaxation_and_ground_state": ["The learned potential PET-MAD, first guess at the structure, which DFT may not use (5 atoms): 11 s on 4 vCPUs (AMD EPYC).", "r²SCAN+rVV10 single point, 9 runs: from 7 s (5 atoms, 250 k-points, light settings) to 21 s (10 atoms, 128 k-points, spin-polarised, light settings) on 4 vCPUs (Intel Xeon), summing to 2.0 min.", "r²SCAN+rVV10 single point, 2 runs (10 atoms, spin-polarised, light settings): 4 s (5×5×5 k-mesh) and 5 s (128 k-points) on 16 vCPUs (AMD EPYC).", "r²SCAN+rVV10 relaxation (5 atoms, 288 k-points, spin-polarised, 4 steps): 7 s on 16 vCPUs (AMD EPYC).", "r²SCAN+rVV10 single point with band energies (5 atoms, 360 k-points, bands at 174 k-points): 17 s on 4 vCPUs (Intel Xeon).", "Together these used 14 vCPU-minutes."]}}